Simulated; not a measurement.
{"property": "capture of carriers at a defect's level", "host": "monoclinic HfO₂", "formula": "HfO2", "space_group": "P2_1/c", "defect": "N on a site of O next to N on a site of O", "symbol": "N_O–N_O", "level": "(0/-1)", "lies_on": "site 1 of O's 2 kinds (4 Hf at a mean 2.20 Å in the crystal) and site 1 of O's 2 kinds (4 Hf at a mean 2.20 Å in the crystal)", "method": "Every value is calculated by DFT, and not measured, in our plane-wave PAW DFT code. Each is under its method's name: the screened hybrid HSE06; DD-r²SCAN, which is r²SCAN with a share of 1/ε∞ = 0.22 of unscreened exact exchange; the middle-range hybrid HISS; or plain r²SCAN, whose gap is too narrow. The cell has 144 sites, on r²SCAN's lattice, with one mean-value k-point and smooth cutoffs centred on 510 eV (HSE06 and HISS) and 540 eV (DD-r²SCAN and r²SCAN). Each charge's start came from a search of many sites, shapes and spins in r²SCAN and HSE06, on an earlier build. HSE06 relaxed those starts. To find two states that a downhill path joins, one charge's structure is then given the other charge and relaxed. Each method relaxed both states at those spins, and followed each along the line through the minima, with closed shells kept unpolarised. Lower electronic states were searched for at both minima's structures, and not at the other points. The points take a looser SCF tolerance than the default, which moved a test's energy by under 0.2 meV. Where the carrier leaves its orbital on the defect, the difference of the two curves is extended as a straight line. Levels have Kumagai and Oba's correction (Phys. Rev. B 89, 195205), and count from that method's own band edges. The ions beyond the cell are added, as a second vibration that a point charge displaces, to the relaxation energies, Huang–Rhys factors, light, barriers and cross-sections. Cross-sections follow Alkauskas, Yan and Van de Walle (Phys. Rev. B 90, 075202), on each method's anharmonic curves. All take HSE06's electron–phonon coupling with the bands within 26 meV of the edge, uncorrected for the cell's charge, and a point charge's Sommerfeld factor at HSE06's harmonic mean mass. That analysis is by our own code. There is no spin–orbit coupling, dispersion term, vibrational entropy or narrowing of the gap by vibrations.", "lab_check": {"result": "This kind missed most of the marks that were set before it was compared with measurements. Only its levels passed. The figures are HSE06's, mostly for Si, Ge and GaN, and no gate oxide or silicon nitride was checked.", "levels": "Passed in HSE06 and DD-r²SCAN, and missed in the other two. 55 of 57 were found, and missed by 0.13 eV on average (10% of the gap), and by up to 0.67. DD-r²SCAN's missed by 0.13, HISS's by 0.18 and r²SCAN's by 0.28. Differences within a host missed by 0.14 eV, which is 90% of their mean size, though those over 0.2 eV had the right sign in 93% of pairs. The only three in oxides (Ga₂O₃ and ZnO) were all about 0.4 eV too shallow (34 to 71% of their depth). HSE06's gaps of GaN and AlN are 8% too narrow, and the other hybrids' 5 to 16% too wide. Oxides' gaps may be further off.", "relaxation_energies": "Missed. 20 were too large by 0.17 eV on average (53% of the measured mean), as an offset and not a factor, and the other hybrids' were larger still. In GaN about 0.07 eV of that comes from how the measured ones are defined. Changes within a host were good to 28%, and those over 0.1 eV had the right sign in 96% of pairs. Ten phonon energies were 37% too low, largely as they leave out the ions beyond the cell.", "light": "Missed. All 16 energies were too low, by 0.45 eV on average (17%; DD-r²SCAN's missed by 12% and HISS's by 11%) and by up to 1.3 in ZnO, though changes over 0.2 eV within a host all had the right sign. Ten widths in GaN were within 11% on average, but their order was unreliable.", "cross_sections": "Missed badly. 30 of 44 got a value. The 16 that release under three times their relaxation energy were off by a median factor of 10, and by up to 10⁵. The other 14 were off by a median factor of about 6,000, and by up to 10¹⁰ or more, nearly all too low, as were all 7 at attractive centres.", "barriers": "Missed. The cross-sections' own had a value for only 11, which missed by 0.02 eV on average, or as much as their size. Of the 16 classical barriers on the curves, 8 were under 0.1 eV, and the rest were 0.12 to 2.3 eV. So a high barrier or a small cross-section here doesn't show that the real capture is slow."}, "known_error": "A random sample, of 69 levels of 25 defects, was repeated in HSE06 in a cell about twice as large, at one k-point. In gaps over 2 eV the levels moved by 0.3% of the gap on average, the relaxation energies by 1.5% of their mean and the barriers by 5% of theirs. In narrower gaps those were 1.3%, 7% and 27%, the last mostly in a few cases. Cross-sections typically moved under twofold, but at worst by over 10⁵ (in Ge). By the later, fuller set of those repeats, about one in nine distances between the minima, and one in seven Huang–Rhys factors, moved by 10% or more. Searching 26 crossings in all coordinates changed their barriers by about 20% of their mean, and lowered 5 by over 0.1 eV. In a small cell, VASP's HSE06 repeated 172 sums of the two relaxation energies to 0.3% of their mean in the wider gaps, and to 0.5% in the narrower. In one more it ended in another electronic state, and was 55% higher. A barrier that rests on an extended curve is rough. Searching 61 defects again, with three times the random moves, found a lower state at 7 of their 183 stable charges (4%).", "definitions": "Q is the mass-weighted distance along the straight line from the higher charge's minimum (x = 0) to the lower's (x = 1). A charge's relaxation energy is its energy at the other's structure above its own minimum. Its phonon energy is from the cell's curvature along Q about that minimum, and its Huang–Rhys factor counts the phonons in its relaxation. A barrier on the curves is the least classical energy at which the two states meet, with the carrier at its band's edge. Tunnelling or a crossing off the line can make a real activation energy far lower, and a repulsive centre's field adds to it. Marcus's is (released − λ)²/4λ, for the mean relaxation energy λ, where the two are within twofold. A capture is inverted if it releases more than the final charge's relaxation energy. Light's energies are vertical ones, between the level and that band's edge. They're given where they lie in the gap and both charges keep the carrier on the defect, and don't show that it glows. A width is at half height, for a Gaussian. It takes one vibration along the line for all those in the cell, and so is narrower than they would give wherever soft and stiff ones both take part. A cross-section is for direct capture by many phonons alone, into one final structure, and is the coefficient over √(3kT/m), with the density-of-states mass. It leaves out capture through excited or hydrogen-like states, other vibrations, Auger capture and light, so a real one can be far larger. The carrier is taken to be in its band, though many oxides trap holes by themselves. A host's atom between the sites, with an empty site beside it, has sometimes just swung aside by about 1 Å, with its bonds whole. A small v is a vacancy.", "notes_with_values_in_HSE06_unless_they_name_another_method": ["In this host HSE06 traps a hole with no defect, about 0.11 eV from its band's edge. So a defect binds one only by as much as its level is deeper than that.", "Some of these results are doubtful; see the notes after them."], "band_gap_eV": {"HSE06": 5.72, "DD-r²SCAN": 6.58, "HISS": 6.58, "r²SCAN": 4.59}, "level_above_valence_band_eV": {"HSE06": 2.74, "DD-r²SCAN": 3.05, "HISS": 3.35, "r²SCAN": 1.76}, "distance_between_the_minima_u½Å": {"HSE06": 4.87, "DD-r²SCAN": 4.8, "HISS": 4.79, "r²SCAN": 4.94}, "longest_move_of_an_atom_Å": {"HSE06": 0.44, "DD-r²SCAN": 0.43, "HISS": 0.44, "r²SCAN": 0.43}, "part_of_each_relaxation_energy_from_ions_beyond_the_cell_eV": 0.28, "states": [{"charge": 0, "net_spin_μB": 0, "structure_in_HSE06": "One N lies 0.49 Å from a 4-fold site of O, with 1 N at 1.60 Å, 4 Hf at 2.09 to 2.64 Å and 1 O at 2.59 Å. One N lies 0.49 Å from a 4-fold site of O, with 1 N at 1.60 Å, 4 Hf at 2.09 to 2.65 Å and 1 O at 2.59 Å. Those two atoms are 1.60 Å apart.", "relaxation_energy_eV": {"HSE06": 2.32, "DD-r²SCAN": 2.34, "HISS": 2.63, "r²SCAN": 1.81}, "phonon_energy_meV": {"HSE06": 44, "DD-r²SCAN": 43, "HISS": 47, "r²SCAN": 39}, "Huang_Rhys_factor": {"HSE06": 50.0, "DD-r²SCAN": 51.0, "HISS": 53.0, "r²SCAN": 43.0}}, {"charge": -1, "net_spin_μB": 1, "structure_in_HSE06": "One N lies on a 4-fold site of O, with 4 Hf at 2.11 to 2.25 Å, 1 N at 2.46 Å and 3 O at 2.60 to 2.71 Å. One N lies on a 4-fold site of O, with 4 Hf at 2.11 to 2.25 Å, 1 N at 2.46 Å and 3 O at 2.60 to 2.71 Å. Those two atoms are 2.46 Å apart.", "relaxation_energy_eV": {"HSE06": 3.12, "DD-r²SCAN": 3.3, "HISS": 3.39, "r²SCAN": 3.01}, "phonon_energy_meV": {"HSE06": 33, "DD-r²SCAN": 33, "HISS": 35, "r²SCAN": 31}, "Huang_Rhys_factor": {"HSE06": 90.0, "DD-r²SCAN": 93.0, "HISS": 93.0, "r²SCAN": 92.0}}], "electron_capture": {"reaction": "N_O–N_O(0) + e⁻ → N_O–N_O(-1)", "centre": "neutral", "energy_released_eV": {"HSE06": 2.98, "DD-r²SCAN": 3.53, "HISS": 3.22, "r²SCAN": 2.83}, "barrier_rests_on_an_extended_curve_in": "HSE06, DD-r²SCAN, HISS and r²SCAN", "barrier_on_the_curves_eV": {"HSE06": 0.01, "DD-r²SCAN": 0.0, "HISS": 0.02, "r²SCAN": 0.01}, "Marcus's_barrier_eV": {"HSE06": 0.01, "DD-r²SCAN": 0.04, "HISS": 0.0, "r²SCAN": 0.02}, "emitted_light_eV": {"DD-r²SCAN": 0.23}, "absorbed_light_that_frees_the_carrier_eV": {"HSE06": 5.3, "DD-r²SCAN": 5.87, "HISS": 5.86}, "doubts_on_the_cross_section": "The coupling along the line is very weak, as it is where symmetry forbids it, so other vibrations, or a band just past the edge, may carry the capture.", "direct_multiphonon_cross_section_at_300_K_cm²": {"HSE06": 4.1e-19, "DD-r²SCAN": 5.9e-19, "HISS": 3.1e-19, "r²SCAN": 4.4e-19}, "its_range_among_the_hybrids_in_decades": 0.3, "in_HSE06": {"coupling_eV_per_u½Å": 0.0001, "coupling_taken_at": "N_O–N_O(-1)", "Sommerfeld_factor_at_300_K": 1.0, "coefficient_at_300_K_cm³_per_s": 3.8e-12, "cross_section_cm²": {"150 K": 6e-19, "450 K": 3.1e-19}, "its_activation_energy_near_300_K_eV": -0.02}}, "hole_capture": {"reaction": "N_O–N_O(-1) + h⁺ → N_O–N_O(0)", "centre": "attractive", "energy_released_eV": {"HSE06": 2.74, "DD-r²SCAN": 3.05, "HISS": 3.35, "r²SCAN": 1.76}, "barrier_on_the_curves_eV": {"HSE06": 0.06, "r²SCAN": 0.0}, "Marcus's_barrier_eV": {"HSE06": 0.0, "DD-r²SCAN": 0.0, "HISS": 0.01, "r²SCAN": 0.04}, "emitted_light_eV": {"HSE06": 0.42, "DD-r²SCAN": 0.71, "HISS": 0.72}, "its_width_at_0_K_eV": {"DD-r²SCAN": 0.49, "HISS": 0.53}, "absorbed_light_that_frees_the_carrier_eV": {"DD-r²SCAN": 6.35}, "doubts_on_the_cross_section": "The coupling along the line is very weak, as it is where symmetry forbids it, so other vibrations, or a band just past the edge, may carry the capture. In HSE06, DD-r²SCAN and HISS the curves cross close to the minimum at which the coupling was taken, where a coupling that is linear in the move vanishes, so the cross-section may be off tenfold or more, mostly by being too small. An attractive centre often captures much faster through its hydrogen-like states.", "direct_multiphonon_cross_section_at_300_K_cm²": {"HSE06": 1.9e-19, "DD-r²SCAN": 2.4e-20, "HISS": 3.6e-20}, "its_range_among_the_hybrids_in_decades": 0.9, "in_HSE06": {"coupling_eV_per_u½Å": 0.0003, "coupling_taken_at": "N_O–N_O(-1)", "Sommerfeld_factor_at_300_K": 15.0, "coefficient_at_300_K_cm³_per_s": 1.3e-12, "cross_section_cm²": {"150 K": 2.1e-19, "450 K": 2e-19}, "its_activation_energy_near_300_K_eV": 0.0}}, "agreement_between_methods": {"the_level_lies": {"in the gap's lower half": "HSE06, DD-r²SCAN and r²SCAN", "in the gap's upper half": "HISS"}, "the_lower_barrier_on_the_curves_is": {"neither, within 0.05 eV or both too high": "HSE06 and r²SCAN", "the electron's": "DD-r²SCAN and HISS"}, "the_electron's_capture_is": {"not inverted": "HSE06, HISS and r²SCAN", "inverted": "DD-r²SCAN"}, "the_hole's_capture_is": {"inverted": "HSE06, DD-r²SCAN and HISS", "not inverted": "r²SCAN"}, "range_of_λ_among_the_hybrids_as_percent_of_its_mean": 10}, "atoms_in_HSE06": {"orbital_that_takes_the_carrier": "By Löwdin's projections at x = 0.5 and one k-point, which can make like atoms differ, it has 34% on N2 (mostly p) and 34% on N1 (mostly p), and 1% on the half of the atoms that is furthest from the defect.", "bonds_and_near_distances_that_change_most_Å_from_0_to_-1": ["N1–N2 1.597 → 2.457", "Hf6–N2 2.650 → 2.234", "Hf5–N1 2.641 → 2.232", "Hf4–N1 2.284 → 2.169", "Hf3–N2 2.283 → 2.170", "Hf2–N2 2.147 → 2.249"], "columns": "atom | place at x = 0, in Å from the defect's middle | move to x = 1, in Å | moments at x = 0 and 1, in μB | Bader charges likewise", "nearest_atoms": ["N1 | 0.10 -0.79 0.09 | 0.16 -0.41 0.03 | 0.00 0.37 | -1.27 -1.56", "N2 | -0.10 0.79 -0.09 | -0.17 0.41 -0.03 | 0.00 0.37 | -1.27 -1.56", "Hf1 | -0.98 -0.25 -1.69 | 0.08 0.03 0.14 | 0.00 0.03 | 2.69 2.69", "Hf2 | 0.97 0.26 1.69 | -0.08 -0.03 -0.14 | 0.00 0.03 | 2.69 2.69", "Hf3 | 1.34 2.28 -1.05 | -0.02 0.05 -0.03 | 0.00 0.02 | 2.75 2.73", "Hf4 | -1.34 -2.27 1.06 | 0.02 -0.05 0.03 | 0.00 0.02 | 2.75 2.73", "O1 | 2.10 1.76 0.87 | 0.01 -0.05 -0.06 | 0.00 0.00 | -1.36 -1.36", "O2 | -2.10 -1.75 -0.87 | -0.01 0.05 0.06 | 0.00 0.00 | -1.36 -1.36", "Hf5 | 1.36 -2.76 -1.13 | -0.05 0.01 0.04 | 0.00 0.03 | 2.74 2.74", "Hf6 | -1.36 2.77 1.14 | 0.05 -0.01 -0.04 | 0.00 0.03 | 2.74 2.74", "O3 | 0.19 1.33 -2.76 | 0.01 0.01 -0.01 | 0.00 0.00 | -1.41 -1.41", "O4 | -0.19 -1.32 2.76 | -0.01 -0.01 0.01 | 0.00 0.00 | -1.41 -1.41"]}, "curves_in_HSE06": {"columns": "x | Q in u½Å | the cell's energy in eV above its own minimum, of N_O–N_O(0) | of N_O–N_O(-1). Brackets mark a point that the curve leaves out, as one charge's electrons are changing their state there or before it, and a dash one that wasn't obtained.", "points": ["-0.51 | -2.46 | 2.678 | –", "-0.41 | -1.98 | 1.461 | –", "-0.29 | -1.42 | 0.634 | –", "-0.20 | -0.99 | 0.273 | (3.360)", "0.00 | 0.00 | 0.000 | (2.835)", "0.25 | 1.22 | 0.240 | 1.752", "0.50 | 2.44 | 0.759 | 0.774", "0.75 | 3.65 | 1.385 | 0.190", "1.00 | 4.87 | 2.033 | 0.000", "1.21 | 5.92 | 2.583 | 0.138", "1.44 | 7.04 | (3.267) | 0.616", "1.66 | 8.08 | (4.180) | 1.438", "1.86 | 9.07 | – | 2.636"]}, "host_crystal": {"primitive_cell_Å": ["5.1136 0.0000 -0.0068", "0.0000 5.1816 0.0000", "-0.8647 0.0000 5.2237"], "supercell_matrix": [[-1, 2, -1], [1, 2, 1], [2, -1, -1]], "nearest_image_Å": 12.4, "means_over_directions_in_r²SCAN": {"optical_permittivity": 4.55, "static_permittivity": 17.6, "mean_longitudinal_optical_phonon_meV": 83}, "masses_of_one_band_and_valley_in_HSE06": {"electron": {"density_of_states": 1.6, "harmonic_mean": 1.3}, "hole": {"density_of_states": 3.1, "harmonic_mean": 2.7}}}, "notes_on_the_results": {"notes_with_values_in_HSE06_unless_they_name_another_method": ["This N_O–N_O(0) lies 0.22 eV above the lowest that was found at that charge, which lies on site 2 of O's 2 kinds (3 Hf at a mean 2.08 Å in the crystal) and site 2 of O's 2 kinds (3 Hf at a mean 2.08 Å in the crystal). The level between the two charges' lowest states, which needs a change of site, is at 2.95 eV from the valence band's edge.", "N_O–N_O(0) is never the lowest charge (a negative U), by at least 0.34 eV: +1 and -2 are equal at 2.63 eV from the valence band's edge, though their lowest states and its own aren't all on one kind of site.", "At the other charge's structure N_O–N_O(0) has a lower electronic state than the one whose values are given: by 0.16 eV in HSE06 (net spin 0 μB), 0.35 eV in DD-r²SCAN (net spin 0 μB), 0.44 eV in HISS (net spin 0 μB) and 0.11 eV in r²SCAN (net spin 2 μB).", "N_O–N_O(-1) is never the lowest charge (a negative U), by at least 0.66 eV: +1 and -2 are equal at 2.63 eV from the valence band's edge, though their lowest states and its own aren't all on one kind of site.", "In HSE06, DD-r²SCAN, HISS and r²SCAN the carrier changes its orbital on the defect between the minima. The curves keep to one orbital, so barriers beyond that change are less sure."]}, "run_times": ["HSE06 relaxation and search for lower electronic states in our DFT code, 4 runs (144 atoms): 31 to 36 s each on one H100.", "HSE06 in our DFT code: both charges' relaxations, the points of both curves, and the searches for lower electronic states (144 atoms): 267 s on one H100.", "HSE06 relaxation of the perfect supercell, and band edges in the primitive cell, in our DFT code (144 atoms): 19 s on one H200.", "HSE06 electron–phonon couplings with the band edges in our DFT code (144 atoms): 172 s on one H100.", "DD-r²SCAN in our DFT code: both charges' relaxations, the points of both curves, and the searches for lower electronic states (144 atoms): 372 s on one H100.", "DD-r²SCAN relaxation of the perfect supercell, and band edges in the primitive cell, in our DFT code (144 atoms): 17 s on one H200.", "HISS in our DFT code: both charges' relaxations, the points of both curves, and the searches for lower electronic states (144 atoms): 342 s on one H100.", "HISS relaxation of the perfect supercell, and band edges in the primitive cell, in our DFT code (144 atoms): 49 s on one H200.", "r²SCAN in our DFT code: both charges' relaxations, the points of both curves, and the searches for lower electronic states (144 atoms): 1,660 s on 32 vCPUs (AMD EPYC 9755).", "r²SCAN relaxation of the perfect supercell, and band edges in the primitive cell, in our DFT code (144 atoms): 20 s on 32 vCPUs (AMD EPYC)."]}